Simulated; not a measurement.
{"formula": "K4CuP2S8", "space_group": "P-1", "property": "magnetic ground state among collinear orders", "method": {"name": "r²SCAN+rVV10", "program": "dft", "known_error": "On insulators without a U in our tests, it told rightly whether a magnet has a net moment or is an antiferromagnet in 124 of 135, missed measured ordered moments by 0.4 μB on average, and gave an order to 9 of 22 that really have none. Its competing phases and elements may have used any of our builds. Put on one zero, their energies agreed within 0.13 meV per atom in nine of ten, but about one magnetic run in fifty ended in another state."}, "notes": ["The moments are spins alone, and a site's is that within a sphere whose radius is about 0.4 of its atom's shortest bond.", "A label such as S1 counts that element's sites, in the structure's order.", "Without a U, the gap in r²SCAN+rVV10 of a compound with moments on an open d shell can be several times too narrow."], "caution": "Some of these results are doubtful; see the notes after them.", "values": {"magnetic_order": "antiferromagnetic", "kind_of_order_is_decided_in_this_method": true, "net_moment_μB_per_formula_unit": 0.0, "site_moments_μB": {"Cu": [0.4, -0.4], "S1": [0.08, -0.08], "S4": [0.08, -0.08]}, "list_of_orders": [{"order": "the ground state's order (spins opposed in all of the Cu–Cu pairs at 6.39 Å, none at 6.73 Å and none at 8.93 Å)", "energy_meV_per_magnetic_atom": -4.1}, {"order": "spins opposed in all of the Cu–Cu pairs at 6.39 Å, all at 6.73 Å and none at 8.93 Å", "energy_meV_per_magnetic_atom": -3.9}, {"order": "spins opposed in all of the Cu–Cu pairs at 6.39 Å, none at 6.73 Å and all at 8.93 Å", "energy_meV_per_magnetic_atom": -3.9}, {"order": "spins opposed in all of the Cu–Cu pairs at 6.39 Å, all at 6.73 Å and all at 8.93 Å", "energy_meV_per_magnetic_atom": -3.6}, {"order": "parallel spins", "energy_meV_per_magnetic_atom": 0}]}, "structure": {"cell": {"a": 6.388, "b": 6.734, "c": 8.931, "alpha": 87.93, "beta": 80.53, "gamma": 83.99}, "sites": [["K", "2i", 0.2521, 0.7798, 0.5209], ["K", "2i", 0.3074, 0.3358, 0.1429], ["Cu", "1a", 0, 0, 0], ["P", "2i", 0.1666, 0.2722, 0.7409], ["S", "2i", 0.1408, 0.8087, 0.188], ["S", "2i", 0.2071, 0.5385, 0.8219], ["S", "2i", 0.2431, 0.2611, 0.5119], ["S", "2i", 0.3269, 0.0451, 0.8542]], "relaxed_in": "r²SCAN+rVV10", "starting_structure": "a calculated one from the Open Quantum Materials Database"}, "ground_state": {"method": "r²SCAN+rVV10", "program": "dft", "energy_above_hull_meV_per_atom": 7}, "notes_on_the_results": {"notes": ["By their coarse meshes of k-points, the list's energies can be several meV off.", "Spins are opposed in all of the Cu–Cu pairs at 6.39 Å and in none at 6.73 Å. The spins form alternating (100) layers, 6.3 Å apart. With its spins parallel, the net moment is 1.00 μB per formula unit, which counts the spin outside the spheres too.", "This is the lowest state found from nine collinear starts. The list's distances and energies, per Cu, are from rougher runs with fewer k-points, on the structure relaxed from parallel spins. With the full k-points, and relaxed only where that promised a gain, this state lies 4.1 meV per Cu below parallel spins. Relaxing this order promised next to no gain, so its structure is the one to which the parallel start relaxed. The list leaves out further states, from −0.5 up."]}}